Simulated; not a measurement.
{"series": "Capture at the levels of Li_Ga–v_O in β-Ga₂O₃", "what_changes": "the charge", "about": "These values are gathered from the members' own records, and the series may have further members that aren't given here. A pair of members is compared in the methods that have both. The methods disagree on it if two put it in opposite orders, each by more than any stated margin, and it's otherwise too close to tell if one is within that margin. Signs are counted likewise. A percentage is null where the mean size is within the margin. Agreement between methods doesn't show that they're right.", "quantities": [{"quantity": "the level above the valence band, in eV", "methods_and_checks": ["DFT, in supercells of 120 to 224 sites, with the screened hybrid HSE06, r²SCAN with 1/ε∞ of exact exchange (DD-r²SCAN), the middle-range hybrid HISS and plain r²SCAN. Each has its own band edges and its own curves, along the line between the two charges' minima. A small v is a vacancy. HSE06's levels passed their lab check, missing 55 measured ones, mostly in Si, Ge and GaN, by 0.13 eV on average (10% of the gap), while HISS's and r²SCAN's failed it. HSE06's differences within a host missed by 0.14 eV, nearly their own mean size, its only three in oxides were about 0.4 eV too shallow, and no gate oxide or silicon nitride was checked."], "members": [{"member": "(+2/+1)", "note": "It lies on site 1 of Ga's 2 kinds (4 O at a mean 1.84 Å in the crystal) and site 1 of O's 3 kinds (3 Ga at a mean 1.91 Å in the crystal). Its own record has further notes. It's outside the gap in r²SCAN.", "HSE06": 0.64, "DD-r²SCAN": 1.42, "HISS": 1.23, "r²SCAN": -0.07}, {"member": "(+1/0)", "note": "It lies on site 1 of Ga's 2 kinds (4 O at a mean 1.84 Å in the crystal) and site 1 of O's 3 kinds (3 Ga at a mean 1.91 Å in the crystal). Its own record has further notes.", "HSE06": 0.97, "DD-r²SCAN": 1.77, "HISS": 1.59, "r²SCAN": 0.24}], "agreement": {"margin": 0.03, "all methods": {"on_each_pair's_order": {"disagree": 0}}, "DD-r²SCAN against HSE06": {"on_each_member's_sign": {"disagree": 0}, "on_each_pair's_order": {"disagree": 0}, "mean_difference": 0.79, "mean_absolute_difference_as_percent_of_the_mean_size": 98.1, "mean_absolute_difference_in_changes_between_members_as_percent_of_their_mean_size": 6.1}, "HISS against HSE06": {"on_each_member's_sign": {"disagree": 0}, "on_each_pair's_order": {"disagree": 0}, "mean_difference": 0.605, "mean_absolute_difference_as_percent_of_the_mean_size": 75.2, "mean_absolute_difference_in_changes_between_members_as_percent_of_their_mean_size": 9.1}, "r²SCAN against HSE06": {"on_each_pair's_order": {"disagree": 0}, "mean_difference": -0.72, "mean_absolute_difference_as_percent_of_the_mean_size": 89.4, "mean_absolute_difference_in_changes_between_members_as_percent_of_their_mean_size": 6.1}}}, {"quantity": "the mean of the two charges' relaxation energies, in eV", "methods_and_checks": ["DFT, in supercells of 120 to 224 sites, with the screened hybrid HSE06, r²SCAN with 1/ε∞ of exact exchange (DD-r²SCAN), the middle-range hybrid HISS and plain r²SCAN. Each has its own band edges and its own curves, along the line between the two charges' minima. A small v is a vacancy. These missed their lab check: 20 in HSE06, mostly in GaN, were too large by 0.17 eV on average (53% of their mean), as an offset and not a factor, though changes within a host were good to 28%."], "members": [{"member": "(+2/+1)", "note": "It lies on site 1 of Ga's 2 kinds (4 O at a mean 1.84 Å in the crystal) and site 1 of O's 3 kinds (3 Ga at a mean 1.91 Å in the crystal). Its own record has further notes. HSE06's and r²SCAN's rest on an extended curve.", "HSE06": 1.2, "DD-r²SCAN": 1.38, "HISS": 1.45, "r²SCAN": 0.74}, {"member": "(+1/0)", "note": "It lies on site 1 of Ga's 2 kinds (4 O at a mean 1.84 Å in the crystal) and site 1 of O's 3 kinds (3 Ga at a mean 1.91 Å in the crystal). Its own record has further notes. r²SCAN's rests on an extended curve.", "HSE06": 1.21, "DD-r²SCAN": 1.38, "HISS": 1.45, "r²SCAN": 0.93}], "agreement": {"margin": 0.03, "all methods": {"on_each_member's_sign": {"disagree": 0}, "on_each_pair's_order": {"agree": 0, "disagree": 0}}, "DD-r²SCAN against HSE06": {"on_each_member's_sign": {"disagree": 0}, "on_each_pair's_order": {"agree": 0, "disagree": 0}, "mean_difference": 0.175, "mean_absolute_difference_as_percent_of_the_mean_size": 14.5, "mean_absolute_difference_in_changes_between_members_as_percent_of_their_mean_size": null}, "HISS against HSE06": {"on_each_member's_sign": {"disagree": 0}, "on_each_pair's_order": {"agree": 0, "disagree": 0}, "mean_difference": 0.245, "mean_absolute_difference_as_percent_of_the_mean_size": 20.3, "mean_absolute_difference_in_changes_between_members_as_percent_of_their_mean_size": null}, "r²SCAN against HSE06": {"on_each_member's_sign": {"disagree": 0}, "on_each_pair's_order": {"agree": 0, "disagree": 0}, "mean_difference": -0.37, "mean_absolute_difference_as_percent_of_the_mean_size": 30.7, "mean_absolute_difference_in_changes_between_members_as_percent_of_their_mean_size": null}}}, {"quantity": "the classical barrier to capturing an electron, in eV, where the level is in the gap and the curves give one under 2.5", "methods_and_checks": ["DFT, in supercells of 120 to 224 sites, with the screened hybrid HSE06, r²SCAN with 1/ε∞ of exact exchange (DD-r²SCAN), the middle-range hybrid HISS and plain r²SCAN. Each has its own band edges and its own curves, along the line between the two charges' minima. A small v is a vacancy. These missed their lab check: half of 16 in HSE06 were 0.12 to 2.3 eV where the measured activation energy is under 0.09, so a high one doesn't show that the real capture is slow."], "members": [{"member": "(+2/+1)", "note": "It lies on site 1 of Ga's 2 kinds (4 O at a mean 1.84 Å in the crystal) and site 1 of O's 3 kinds (3 Ga at a mean 1.91 Å in the crystal). Its own record has further notes. HSE06's is 1.0 to 2.0, by where the extension begins. DD-r²SCAN's and HISS's rest on an extended curve. In HSE06 the range of the electron's barrier includes an extension from a point at which two orbitals seem to mix, which tends to be too high."}, {"member": "(+1/0)", "note": "It lies on site 1 of Ga's 2 kinds (4 O at a mean 1.84 Å in the crystal) and site 1 of O's 3 kinds (3 Ga at a mean 1.91 Å in the crystal). Its own record has further notes."}]}, {"quantity": "the classical barrier to capturing a hole, in eV, where the level is in the gap and the curves give one under 2.5", "methods_and_checks": ["DFT, in supercells of 120 to 224 sites, with the screened hybrid HSE06, r²SCAN with 1/ε∞ of exact exchange (DD-r²SCAN), the middle-range hybrid HISS and plain r²SCAN. Each has its own band edges and its own curves, along the line between the two charges' minima. A small v is a vacancy. These missed their lab check: half of 16 in HSE06 were 0.12 to 2.3 eV where the measured activation energy is under 0.09, so a high one doesn't show that the real capture is slow."], "members": [{"member": "(+2/+1)", "note": "It lies on site 1 of Ga's 2 kinds (4 O at a mean 1.84 Å in the crystal) and site 1 of O's 3 kinds (3 Ga at a mean 1.91 Å in the crystal). Its own record has further notes. HSE06's and DD-r²SCAN's rest on an extended curve.", "HSE06": 0.07, "DD-r²SCAN": 0.0, "HISS": 0.0}, {"member": "(+1/0)", "note": "It lies on site 1 of Ga's 2 kinds (4 O at a mean 1.84 Å in the crystal) and site 1 of O's 3 kinds (3 Ga at a mean 1.91 Å in the crystal). Its own record has further notes. HSE06's, DD-r²SCAN's, HISS's and r²SCAN's rest on an extended curve.", "HSE06": 0.01, "DD-r²SCAN": 0.05, "HISS": 0.01, "r²SCAN": 0.09}], "agreement": {"margin": 0.03, "all methods": {"on_each_member's_sign": {"agree": 0, "disagree": 0}, "on_each_pair's_order": {"agree": 0}}, "DD-r²SCAN against HSE06": {"on_each_member's_sign": {"agree": 0, "disagree": 0}, "on_each_pair's_order": {"agree": 0}, "mean_difference": -0.015, "mean_absolute_difference_as_percent_of_the_mean_size": 137.5, "mean_absolute_difference_in_changes_between_members_as_percent_of_their_mean_size": 183.3}, "HISS against HSE06": {"on_each_member's_sign": {"agree": 0, "disagree": 0}, "on_each_pair's_order": {"agree": 0, "disagree": 0}, "mean_difference": -0.035, "mean_absolute_difference_as_percent_of_the_mean_size": 87.5, "mean_absolute_difference_in_changes_between_members_as_percent_of_their_mean_size": 116.7}}}]}